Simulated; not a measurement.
{"formula": "Bi12SiO20", "space_group": "I23", "property": "the gap and the moments in a hybrid functional", "method": {"name": "a hybrid functional, starting from the crystal as relaxed in r²SCAN", "program": "dft", "settings": {"hybrid": "r2SCANh"}, "run_in": "r²SCANh", "as_run": ["The DFT code calculated the crystal as relaxed in r²SCAN, with no atom moved, in r²SCANh, which has 10% exact exchange at every range, with the rest of exchange and correlation from r²SCAN."], "in_general": "Bands and any moments are made self-consistent in the hybrid from the ground state's magnetic order, with atoms held and without spin–orbit coupling. The less a crystal screens, the more exact exchange it needs. In our tests against 125 nonmagnetic solids' measured gaps, HSE06 was mostly nearer where PBE0 gave under 5 eV, which averaged 0.5 too wide. PBE0 was nearer above. Beyond 6.5 eV both fell short. The DFT code gives the levels and the moments, and our own scripts find the band edges among them.", "caveats": ["Spin–orbit coupling, which is left out, may narrow this gap. In our tests on 266 insulators with bismuth, pooled over methods from PBE and r²SCAN to hybrids and G₀W₀, it took 0.45 eV off the gap in the median, and up to 1.7."]}, "notes": ["The DFT code calculated the crystal as relaxed in r²SCAN, with no atom moved, in r²SCANh, which has 10% exact exchange at every range, with the rest of exchange and correlation from r²SCAN."], "values": {"band_gap_by_r²SCANh_in_eV": 3.58}, "structure": {"cell": {"a": 10.147}, "sites": [["Bi", "24f", 0.0162, 0.1759, 0.3178], ["Si", "2a", 0, 0, 0], ["O", "8c", 0.1972, 0.1972, 0.1972], ["O", "8c", 0.4061, 0.4061, 0.4061], ["O", "24f", 0.0136, 0.3667, 0.7503]], "relaxed_in": "r²SCAN", "starting_structure": "a measured one from the Crystallography Open Database"}, "notes_on_the_results": {"notes": ["Band gap (r²SCANh): 3.58 eV, indirect, from Γ to H. The least direct gap is 3.89 eV, at a point near k = (0.6, 0, 0). Spin–orbit coupling, which is left out, may narrow this gap. In our tests on 266 insulators with bismuth, pooled over methods from PBE and r²SCAN to hybrids and G₀W₀, it took 0.45 eV off the gap in the median, and up to 1.7. r²SCAN's own gap is 2.91 eV, and its least direct gap is 3.22 eV. Here k is in the reciprocal axes of the conventional cell."]}, "run_times": {"this_calculation": ["r²SCANh single point with band energies (33 atoms, 3×3×3 k-mesh, bands at 4 k-points): 3.6 min on 16 vCPUs (Intel Xeon)."]}}